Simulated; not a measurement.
{"formula": "W2Rh9Ga", "space_group": "P4/mmm", "property": "electric field gradients and quadrupole couplings", "method": {"name": "r²SCAN", "program": "dft", "known_error": "In our tests on 74 crystals, 83 quadrupole couplings of various elements lay typically 10% from the measured ones, and within 25% four times in five, though small ones can be far off."}, "notes": ["The gradients are for atoms at rest. Vzz is the tensor's principal value of largest size. A coupling is the size of eQVzz/h, for the isotope's tabulated quadrupole moment Q (Stone, IAEA, INDC(NDS)-0833, 2021). A site's number counts its element's sites in the structure's order.", "Spin–orbit coupling is left out, which can move the gradients at and beside W. In our tests it moved some heavy elements' by next to nothing, and Bi's in Bi₂Se₃ by over half.", "We haven't compared a gradient at W with measurement, so the known error doesn't cover it."], "caution": "Some of these results are doubtful; see the notes after them.", "structure": {"cell": {"a": 3.826, "c": 11.481}, "sites": [["W", "2g", 0, 0, 0.327], ["Rh", "1c", 0.5, 0.5, 0], ["Rh", "2e", 0, 0.5, 0.5], ["Rh", "2h", 0.5, 0.5, 0.3354], ["Rh", "4i", 0, 0.5, 0.1706], ["Ga", "1a", 0, 0, 0]], "relaxed_in": "r²SCAN", "starting_structure": "a calculated one from the Alexandria database"}, "values": {"sites": {"W": {"Vzz_1e21_V_per_m2": 1.23, "asymmetry": 0.0}, "Rh1": {"Vzz_1e21_V_per_m2": -3.2, "asymmetry": 0.0}, "Rh2": {"Vzz_1e21_V_per_m2": -1.63, "asymmetry": 0.63}, "Rh3": {"Vzz_1e21_V_per_m2": -2.23, "asymmetry": 0.0}, "Rh4": {"Vzz_1e21_V_per_m2": -4.41, "asymmetry": 0.34}, "Ga": {"Vzz_1e21_V_per_m2": 1.45, "asymmetry": 0.0, "Vzz_axis": "along c", "isotope": "69Ga", "quadrupole_coupling_size_MHz": 5.97, "highest_NQR_line_MHz": 2.99}}}, "ground_state": {"method": "r²SCAN", "program": "dft", "energy_above_hull_meV_per_atom": 0, "magnetic_order": "none"}, "notes_on_the_results": {"notes": ["By Löwdin's projections, Ga's p orbital along the axis of Vzz holds 0.78 electrons, and the two across it 0.76 each on average. These counts move charge from anions to cations, so they compare only between sites with like neighbours, and to about 0.03 electron. In our tests an imbalance of under 0.2 electron followed the gradient poorly.", "At W, Rh1, Rh2, Rh3 and Rh4, a coarser mesh of k-points may change the gradient by up to a quarter, or by 0.04 × 10²¹ V/m² where it is small."]}, "run_times": {"this_property": ["r²SCAN single point with electric field gradients (12 atoms, 1,152 k-points): 13 s on 16 vCPUs (Intel Xeon).", "r²SCAN single point with electric field gradients (12 atoms, 486 k-points): 30 s on 4 vCPUs (AMD EPYC).", "r²SCAN single point (12 atoms, 486 k-points): 20 s on 4 vCPUs (AMD EPYC).", "Together these used 6.8 vCPU-minutes."]}}